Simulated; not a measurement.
{"formula": "ZrVO4", "space_group": "I4_1md", "property": "orbital make-up of the electronic states", "method": {"name": "r²SCAN+U (U = 1 eV on V), with Löwdin's projections of the states", "program": "our DFT code", "known_error": "In our tests on eleven compounds of Cr to Ni, VASP's U, which acts on other orbitals than our DFT code's, gave the d states 1 to 9 points more of the valence edge, in one made the lowest empty state another band's, and moved the d states' centre up by up to 0.4 eV and the anion's p down by up to 0.6 in the five where those were compared, while another choice of orbitals often changes a share by 10 to 60% of itself."}, "notes": ["Our DFT code projects the states on free atoms' orbitals, made orthogonal by Löwdin's method, and our own script averages over energy, so counts and shares are approximate.", "A shell's centre is the mean energy of the middle 80% of its filled states, over all its element's atoms, and its marks are the means around their 10% and 90% points. Its count includes its share of the bonds, so a formally empty shell has one too.", "What a shell has below the lowest energy that is counted, as in the 2s bands of N, O and F, is left out, so its count can be short.", "Energies are from the valence-band top, and states are counted down to −12 eV. A shell may have gaps between its marks, so its centre is a mean and needn't be a level. Weight in a distant band can pull a mark far out, and the centre too.", "The U lowers the filled states of the shell that it acts on and raises the empty ones, so these figures depend on its size.", "The shares of the highest filled and the lowest empty state are means over any states that are degenerate with them. Those within 0.3 eV can differ, since a flatter band nearby can outweigh that state.", "The rest of the states lies in shells that aren't named, such as most elements' outer s, or in no orbital, as between the atoms. Most metals' empty p shells aren't projected on, so their neighbours' counts and shares take in part of that weight.", "The remaining notes are on the crystal's structure and ground state.", "r²SCAN+U can choose the wrong magnetic order, or give one to a crystal that really has none.", "A U can give moments to a compound with one d electron that really has none, as it does the metal SrVO₃, and VO₂, whose ions really pair."], "caution": "The crystal's structure or ground state is in some doubt; see the notes after the results.", "structure": {"cell": {"a": 6.662, "c": 6.137}, "sites": [["Zr", "4a", 0, 0, 0], ["V", "4a", 0, 0, 0.4998], ["O", "8b", 0, 0.1919, 0.2729], ["O", "8b", 0, 0.1971, 0.7344]], "relaxed_in": "r²SCAN+U (U = 1 eV on V)", "starting_structure": "a calculated one from the Alexandria database"}, "values": {"filled_shells": {"Zr 4d": {"electrons_per_atom": 1.7, "centre_eV": -4.68, "lower_mark_eV": -6.0, "upper_mark_eV": -2.6}, "V 3d": {"electrons_per_atom": 2.9, "centre_eV": -3.65, "lower_mark_eV": -5.7, "upper_mark_eV": -0.2}, "O 2p": {"electrons_per_atom": 4.9, "centre_eV": -3.73, "lower_mark_eV": -5.7, "upper_mark_eV": -2.0}}, "shares_within_0.3_eV_of_the_valence_band_top_percent": {"V 3d": 63, "O 2p": 32, "Zr 4d": 3, "the rest": 2}, "shares_within_0.3_eV_of_the_conduction_band_bottom_percent": {"V 3d": 79, "O 2p": 14, "Zr 4d": 5, "the rest": 2}, "shares_of_the_highest_filled_state_percent": {"V 3d": 60, "O 2p": 36, "Zr 4d": 2, "the rest": 1}, "shares_of_the_lowest_empty_state_percent": {"V 3d": 81, "Zr 4d": 10, "O 2p": 7, "the rest": 1}, "other_spins_edge_below_the_valence_band_top_eV": 1.14, "other_spins_edge_above_the_conduction_band_bottom_eV": 0.85, "top_and_bottom_have_opposite_spins": false}, "ground_state": {"method": "r²SCAN+U", "program": "our DFT code", "energy_above_hull_meV_per_atom": 104, "magnetic_order": "ferromagnetic"}, "notes_on_the_results": {"notes": ["The remaining notes are on the crystal's structure and ground state.", "Another structure of this formula, one from Alexandria in space group P2/c, lies 98 meV per atom below the crystal.", "The electrons with a U may settle in several states, and this is the lowest that a search found in this cell."]}, "run_times": {"this_property": ["Our DFT code, r²SCAN+U single point with density of states (12 atoms, 7×7×7 k-mesh, 12×12×12 k-mesh for the density of states, spin-polarised): 46 s on 16 vCPUs (AMD EPYC)."]}}